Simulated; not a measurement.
{"formula": "TiAuIn", "space_group": "P6_3/mmc", "property": "Mössbauer parameters", "of": {"nucleus": "197Au"}, "method": {"name": "r²SCAN", "program": "dft", "known_error": "Those of linear gold(I) were 11 to 38% too small, and those of square-planar gold(III) up to 1.9 mm/s off, most of all where the measured one is near zero."}, "notes": ["Spin–orbit coupling is left out, which can move the gradients at and beside Au and In. In our tests it moved some heavy elements' by next to nothing, and Bi's in Bi₂Se₃ by over half.", "The line was fitted to shifts from −1.47 to +2.45 mm/s, so one outside that range may be further off."], "values": {"sites": {"Au": {"isomer_shift_mm_per_s": null, "quadrupole_splitting_mm_per_s": -1.17, "Vzz_1e21_V_per_m2": -11.1, "asymmetry": 0, "Vzz_axis": "along c (towards a neighbouring Ti)"}}}, "structure": {"cell": {"a": 4.633, "c": 5.971}, "sites": [["Ti", "2c", "1/3", "2/3", 0.25], ["Au", "2d", "1/3", "2/3", 0.75], ["In", "2a", 0, 0, 0]], "relaxed_in": "r²SCAN", "starting_structure": "a calculated one from the Alexandria database"}, "ground_state": {"method": "r²SCAN", "program": "dft", "energy_above_hull_meV_per_atom": 83, "magnetic_order": "none", "kind_of_order_is_decided_in_this_method": false}, "notes_on_the_results": {"notes": ["The parameters are for atoms at rest. Velocities are for the γ ray of 77.3 keV. The splitting has the sign of eQVzz, for the ground level's tabulated quadrupole moment Q of +547 mb (Stone, IAEA, INDC(NDS)-0833, 2021).", "At Au the isomer shift comes out as +4.97 mm/s.", "By Löwdin's projections in the DFT code, Au's d orbitals hold 9.54 electrons, and dxy + dx²−y² − (dxz + dyz)/2 − dz² is −0.08, with z along the axis of Vzz. These counts move charge from anions to cations, so they compare only between sites with like neighbours, and to about 0.03 electron. A positive imbalance makes Vzz more positive, but uneven p orbitals, which aren't counted, often outweigh it.", "The isomer shift is against a source in Pt, from the density at the nucleus by a straight line that is fitted to the measured shifts of 12 sites. It misses those by nearly a fifth of their range, so the shift isn't given as a value.", "The remaining notes are on the crystal's structure and ground state.", "Another structure of this formula, one built by analogy with a form of ZrAuIn, in space group F-43m, lies 79 meV per atom below the crystal."]}, "run_times": {"this_property": ["r²SCAN single point with electric field gradients (6 atoms, 4,200 k-points): 19 s on 4 vCPUs (Intel Xeon).", "r²SCAN single point with electric field gradients on a coarser k-mesh as a check (6 atoms, 2,156 k-points): 20 s on 4 vCPUs (Intel Xeon).", "r²SCAN single point (6 atoms, 1,089 k-points): 19 s on 4 vCPUs (Intel Xeon).", "Together these used 3.9 vCPU-minutes."]}}